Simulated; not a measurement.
{"formula": "MnAsO4", "space_group": "Cmmm", "property": "electric field gradients and quadrupole couplings", "method": {"name": "r²SCAN+U (U = 1.7 eV on Mn)", "program": "dft", "known_error": "In our tests on 74 crystals, none a known magnet or with a U, 83 quadrupole couplings lay typically 10% from the measured ones, but small ones can be far off, and in four salts with nearly degenerate d orbitals Fe's Mössbauer splittings were mostly 1.6 to 3 times too large."}, "notes": ["The gradients are for atoms at rest. Vzz is the tensor's principal value of largest size. A coupling is the size of eQVzz/h, for the isotope's tabulated quadrupole moment Q (Stone, IAEA, INDC(NDS)-0833, 2021). A site's number counts its element's sites in the structure's order.", "The gradients are those of the magnetic state, whose order, uneven filling of the orbitals or slight distortion can give a site a gradient or an asymmetry that the structure's symmetry forbids. Where it makes a site's atoms differ, the largest is given. An NQR line leaves out the hyperfine field of that order, which would split it.", "The remaining notes are on the crystal's structure and ground state.", "In our tests on oxides, the gap in r²SCAN with a U missed measured ones by 0.5 eV on average, and was about as often too wide as too narrow.", "r²SCAN+U can choose the wrong magnetic order, or give one to a crystal that really has none."], "caution": "Some of these results are doubtful; see the notes after them.", "values": {"sites": {"Mn": {"Vzz_1e21_V_per_m2": -1.47, "asymmetry": 0.15, "isotope": "55Mn", "quadrupole_coupling_size_MHz": 11.7, "highest_NQR_line_MHz": 3.51}, "As": {"Vzz_1e21_V_per_m2": -3.86, "asymmetry": 0.17, "Vzz_axis": "along c", "isotope": "75As", "quadrupole_coupling_size_MHz": 29.0, "highest_NQR_line_MHz": 14.6}, "O1": {"Vzz_1e21_V_per_m2": 11.0, "asymmetry": 0.97, "isotope": "17O", "quadrupole_coupling_size_MHz": 6.83, "highest_NQR_line_MHz": 1.82}, "O2": {"Vzz_1e21_V_per_m2": -14.7, "asymmetry": 0.7, "isotope": "17O", "quadrupole_coupling_size_MHz": 9.11, "highest_NQR_line_MHz": 2.53}}}, "structure": {"cell": {"a": 6.214, "b": 6.95, "c": 2.809}, "sites": [["Mn", "2a", 0, 0, 0], ["As", "2c", 0.5, 0, 0.5], ["O", "4h", 0.204, 0, 0.5], ["O", "4i", 0, 0.327, 0]], "relaxed_in": "r²SCAN+U (U = 1.7 eV on Mn)", "starting_structure": "a calculated one from the Open Quantum Materials Database"}, "ground_state": {"method": "r²SCAN+U", "program": "dft", "energy_above_hull_meV_per_atom": 23, "magnetic_order": "antiferromagnetic"}, "notes_on_the_results": {"notes": ["By Löwdin's projections, As's p orbital along the axis of Vzz holds 0.66 electrons, and the two across it 0.65 each on average. These counts move charge from anions to cations, so they compare only between sites with like neighbours, and to about 0.03 electron. In our tests an imbalance of under 0.2 electron followed the gradient poorly.", "Where the asymmetry is near 1, Vzz's sign and axis say little.", "The remaining notes are on the crystal's structure and ground state.", "The crystal lies 23 meV per atom above another structure of this formula, a measured one (COD 4344916) in space group P2_1/c.", "The electrons with a U may settle in several states, and this is the lowest that a search found in this cell."]}, "run_times": {"this_property": ["r²SCAN+U single point with electric field gradients (12 atoms, 320 k-points, spin-polarised): 11 s on 16 vCPUs (AMD EPYC).", "r²SCAN+U single point (12 atoms, 320 k-points, spin-polarised): 14 s on 16 vCPUs (AMD EPYC).", "Together these used 6.7 vCPU-minutes."]}}